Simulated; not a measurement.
{"formula": "VCrRh", "space_group": "P4/nmm", "property": "magnetocrystalline anisotropy and orbital moments", "method": {"name": "r²SCAN with spin–orbit coupling, in the projected form, by second variation, summed by tetrahedra", "program": "dft", "known_error": "On 20 ferromagnetic metals in our tests, given their measured structures and orders, it had the measured easy direction for 16 and the anisotropy constant within a factor of two for 10, but another order can reverse its sign. r²SCAN has no unique form for spins that can tilt. On 60 random magnets with small cells, in the DFT code but with smearing, older PAW data and coarser k-meshes, the spin–orbit part in its multicollinear form, which we trust less, differed from the projected form's by a median of 21%, and had the other sign for 6. In the projected form, second variation came within 10% of self-consistent runs for 56 of the 58 of those that had both."}, "notes": ["In the calculated order, spins are opposed in all of the Cr–Cr pairs at 2.52 Å and in all of the Cr–V pairs at 2.58 Å. The real crystal's pattern can be another.", "The anisotropy is for 0 K, and includes the dipolar energy. We haven't tested the orbital moments against measurements.", "The remaining notes are on the crystal's structure and ground state.", "r²SCAN puts the magnetic metals Cr, Fe and Co too low in energy beside many of their compounds, so one that has been made can seem unstable, most of all where that element is among its competing phases.", "r²SCAN can give a metal moments that are too large, or that the real one lacks, and can choose the wrong order."], "values": {"anisotropy_constant_MJ_per_m3": 0.81, "anisotropy_energy_meV_per_magnetic_atom": 0.1, "easy_axis": "c", "direction_is_clear_of_the_k_point_error": true, "orbital_moments_μB": {"spins along c": {"V": -0.001, "Cr": -0.008, "Rh": -0.009}, "spins along a": {"V": 0.007, "Cr": -0.006, "Rh": -0.009}}}, "structure": {"origin_choice": 2, "cell": {"a": 2.937, "c": 9.267}, "sites": [["V", "2c", 0.25, 0.25, 0.242], ["Cr", "2c", 0.25, 0.25, 0.923], ["Rh", "2c", 0.25, 0.25, 0.6092]], "relaxed_in": "r²SCAN", "starting_structure": "a calculated one from the Alexandria database"}, "ground_state": {"method": "r²SCAN", "program": "dft", "energy_above_hull_meV_per_atom": 100, "magnetic_order": "antiferromagnetic"}, "notes_on_the_results": {"notes": ["Spin–orbit coupling is added to the collinear state by second variation. In r²SCAN the spin moments within atomic spheres are V ±0.93, Cr ±2.03 μB. The magnetic atoms are taken to be those of V and Cr.", "The easy axis is c. Spins at right angles to it, along a, cost 0.101 meV per magnetic atom more, so K = 0.81 MJ/m³, to within about 0.06 from the k-points and how they are summed.", "In meV per magnetic atom, the energy along a less that along c is made of +0.105 from spin–orbit coupling in second variation with smearing, +0.006 from removing the smearing and −0.010 from the dipolar fields between the atoms (without a sample's shape). Half the change in each element's spin–orbit energy is V +0.003, Cr +0.000, Rh +0.090. That splits what two elements cause together equally between them, and would add up to the first part if second order were exact.", "Orbital moments are means over a site's atoms, projected on orthogonalised (Löwdin) atomic orbitals, in second variation, and positive where parallel to the atom's spin.", "The dipolar part is summed over the spin density of the run without spin–orbit coupling. It leaves out each atom's field on itself, taking an atom to be all the points that lie nearest to it.", "In its projected form, r²SCAN sees the spin density only along the direction that is being tested, so a tilt of the spins away from that direction has no exchange field.", "The finest k-mesh has 1,936 points. The directions' energies are summed on it by tetrahedra, which have no smearing but converge more slowly with the k-mesh. The density, the spin and orbital moments and the elements' shares have a Gaussian smearing of 0.1 eV. The PAW data and the cutoff, of 528 eV, are the defaults of the DFT code."]}, "run_times": {"this_property": ["r²SCAN single point (12 atoms, 242 k-points, spin-polarised): 54 s on 4 vCPUs (Intel Xeon).", "NumPy and SciPy, dipolar sum over the spin density: 10 s on 4 vCPUs (Intel Xeon).", "r²SCAN single point with force-theorem magnetic anisotropy, continued from the converged state, 2 runs (12 atoms, 242 k-points, spin-polarised): 3.6 min and 14 min (1,936-point k-mesh for the non-self-consistent bands) on 4 vCPUs (Intel Xeon).", "Together these used 73 vCPU-minutes."]}}